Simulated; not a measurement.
{"material": "Pd on GaSb(001)", "family": "semiconductors under one contact", "design": {"semiconductor": "GaSb", "face": "(001)", "contact": "Pd"}, "name": "Pd on GaSb(001)", "semiconductor": "GaSb", "semiconductor_face": "(001)", "contact": "Pd", "contact_structure": "fcc", "contact_space_group": "Fm-3m", "spin": "none, so any magnetic order is left out", "terminating_element": null, "segregated_element": null, "method": "Periodic cells of alternating semiconductor and contact, each with two interfaces and its own orientation of the contact, which takes the strain. The learned potential PET-MAD chose each cell's endings and arrangement. Our DFT code then relaxed all but the semiconductor's middle in r²SCAN (PAW, 480 eV). A barrier joins r²SCAN's Fermi level to the bulk's HSE06 band edges through the electrostatic potential in that middle, with spin–orbit coupling in the valence edge. It and the interface energy are means of the cell's two interfaces. The interface energy is against the bulk semiconductor and the strained contact, whose strain energy is the learned potential's, at the chemical potentials given, which are in the middle of any range that is left free, and against the pure element for any added atoms. That with no reservoir has each cell at the potentials that favour it least, of those that the two crystals allow. A relaxation has settled once its forces are under 0.12 eV/Å and the next step promises under 0.03 eV, or once they are under 0.35 eV/Å and two steps have gained under 0.03 eV.", "check_against_measurements": {"summary": "The calculated electron barriers were compared with 84 published values, for cleanly laid metals and a few silicides on 16 semiconductors, and their difference between two semiconductors under one contact was 0.42 eV off (root mean square), or 0.38 eV without two partly finished cases. Diamond, SiC, GaN and ZnO were then set aside, as their barriers had been 0.6 to 1.2 eV off in separate checks of changing the contact, and on the other eleven it was 0.30 eV off, against 0.58 eV for predicting none, with barriers that were 0.16 eV too low on average, and nearly 0.4 eV on ZnS, ZnTe and CdTe. The difference between two contacts on one III–V crystal was worse than predicting none, and so was that between two nitrides or other such compounds on Si or Ge. On Ge, counting a later comparison, six of the seven contacts that were calculated under 0.35 eV measure 0.49 to 0.60. The ordered alloys, InAs, GaSb, AlSb, AlP, BP, BAs, BeTe, CdSe, the polar faces of CdS, compound contacts on any of these but Si and Ge, hole barriers, interface energies and the effect of changing the face are unchecked.", "properties": {"electron barrier": {"bar": "missed, with an error in a change of 0.42 eV, against a bar of 0.40 and 1.50 for predicting no change, once two partly finished cases are counted", "least_change_taken_as_resolved": "0.45 eV"}}, "failed": {"a barrier's change between two contacts on one III–V crystal": "an error in a change of 0.22 eV, against a bar of 0.40 and 0.17 for predicting no change", "a barrier's change between two nitrides or other such compounds on Si or Ge": "an error in a change of 0.36 eV, against a bar of 0.40 and 0.26 for predicting no change"}}, "notes": ["every interface is clean and at 0 K; the search lets the outer 3 to 4 Å of each crystal mix, which for a reactive metal can take up most or all of the contact, as that may be only 11 Å thick", "the search is short and can miss the lowest arrangement, and the barriers have no image lowering or band bending", "the k-mesh is shifted to leave out the zone's centre, so states at a band's very edge aren't sampled; a negative barrier means that the Fermi level lies in the band, and its size is rough", "VASP supplied the band edges' small steps from the k-mesh to the true extrema, and the spin–orbit shift"], "caution": "Some of these results are doubtful; see the notes after them.", "electron_barrier_eV": 0.52, "hole_barrier_eV": 0.02, "hse06_band_gap_eV": 0.54, "interface_energy_J_per_m2": -1.85, "interface_energy_with_no_reservoir_J_per_m2": -1.65, "values_are": "means over the cells", "cells_without_a_result": 0, "barrier_standard_error_eV": 0.14, "barrier_standard_error_is": "from the 0.14 eV by which such a contact's cells usually scatter", "chemical_potentials_against_the_elements_eV": {"Ga": -0.23, "Sb": -0.23, "Pd": 0.0}, "cells": [{"contact_face": "(100)", "contact_strains_percent": [-0.8, -0.8], "area_angstrom2": 37.6, "formula": "Ga20Pd35Sb16", "electron_barrier_eV": 0.52, "hole_barrier_eV": 0.02, "interface_energy_J_per_m2": -1.85, "k_mesh": [4, 4, 1], "largest_force_eV_per_angstrom": 0.063, "relaxation_settled": true, "thickest_mixed_layer_angstrom": 6.3, "contact_atoms": 35, "contact_atoms_over_3.6_angstrom_from_the_semiconductors": 8, "structure_from_the_learned_potential": {"lattice_angstrom": [[4.336, 4.336, 0.0], [-4.336, 4.336, 0.0], [0.908, -2.787, 38.485]], "species": ["Pd", "Pd", "Pd", "Pd", "Pd", "Ga", "Ga", "Pd", "Pd", "Pd", "Pd", "Ga", "Sb", "Sb", "Pd", "Ga", "Ga", "Sb", "Sb", "Ga", "Ga", "Sb", "Sb", "Ga", "Ga", "Sb", "Sb", "Ga", "Ga", "Sb", "Sb", "Ga", "Ga", "Sb", "Sb", "Ga", "Ga", "Sb", "Sb", "Pd", "Ga", "Sb", "Pd", "Ga", "Pd", "Pd", "Pd", "Sb", "Pd", "Ga", "Ga", "Pd", "Pd", "Pd", "Pd", "Ga", "Pd", "Pd", "Pd", "Pd", "Pd", "Pd", "Pd", "Pd", "Pd", "Pd", "Pd", "Pd", "Pd", "Pd", "Pd"], "cartesian_positions_angstrom": [[0.034, 7.331, -14.706], [0.916, 1.266, -14.655], [-0.893, 4.694, -14.604], [1.711, 3.852, -14.596], [-1.741, 2.128, -14.549], [3.554, 4.719, -13.006], [0.782, 5.545, -12.98], [-1.561, 6.654, -12.619], [-2.684, 3.921, -12.496], [0.025, 2.728, -12.445], [-0.41, 4.891, -10.79], [-0.001, 7.372, -10.758], [1.465, 1.545, -10.439], [-1.681, 2.545, -10.362], [2.188, 4.194, -10.27], [0.372, 4.373, -8.5], [3.934, 4.365, -8.468], [-0.009, 2.199, -6.918], [0.014, 6.523, -6.912], [-2.168, 2.168, -5.366], [2.168, 2.168, -5.366], [-2.168, 4.336, -3.833], [2.168, 4.336, -3.833], [0.0, 0.0, -2.3], [0.0, 4.336, -2.3], [0.0, 2.168, -0.766], [0.0, 6.504, -0.766], [-2.168, 2.168, 0.766], [2.168, 2.168, 0.766], [-2.168, 4.336, 2.3], [2.168, 4.336, 2.3], [0.0, 0.0, 3.833], [0.0, 4.336, 3.833], [0.0, 2.168, 5.366], [0.0, 6.504, 5.366], [-2.207, 2.186, 6.912], [2.209, 2.231, 6.919], [-2.277, 4.37, 8.449], [2.188, 4.374, 8.493], [-0.052, 0.536, 10.018], [0.326, 3.086, 10.1], [-0.118, 6.433, 10.592], [-1.998, 3.551, 10.973], [2.531, 5.495, 11.753], [1.787, 1.888, 11.831], [0.34, 4.405, 12.422], [-0.294, 8.045, 12.686], [-2.166, 4.114, 13.615], [-0.395, 2.01, 13.825], [1.922, 3.157, 14.001], [0.202, 6.175, 14.281], [3.647, 3.886, 15.641], [-1.809, 5.57, 15.765], [0.848, 4.392, 15.823], [-2.397, 2.727, 15.829], [0.039, 1.942, 16.305], [-3.405, 4.515, 17.867], [0.052, 6.295, 17.798], [-0.825, 3.71, 17.909], [2.629, 5.376, 17.882], [1.821, 2.815, 17.885], [3.528, 3.668, 19.864], [-1.679, 5.418, 19.867], [-2.558, 2.802, 19.864], [0.909, 4.55, 19.87], [0.053, 1.932, 19.853], [1.784, 2.79, 21.851], [-3.428, 4.541, 21.866], [0.04, 6.295, 21.862], [-0.818, 3.67, 21.841], [2.658, 5.399, 21.837]]}, "structure_relaxed_in_r2scan": {"lattice_angstrom": [[4.336, 4.336, 0.0], [-4.336, 4.336, 0.0], [0.918, -2.792, 38.464]], "species": ["Pd", "Pd", "Pd", "Pd", "Pd", "Ga", "Ga", "Pd", "Pd", "Pd", "Pd", "Ga", "Sb", "Sb", "Pd", "Ga", "Ga", "Sb", "Sb", "Ga", "Ga", "Sb", "Sb", "Ga", "Ga", "Sb", "Sb", "Ga", "Ga", "Sb", "Sb", "Ga", "Ga", "Sb", "Sb", "Ga", "Ga", "Sb", "Sb", "Pd", "Ga", "Sb", "Pd", "Ga", "Pd", "Pd", "Pd", "Sb", "Pd", "Ga", "Ga", "Pd", "Pd", "Pd", "Pd", "Ga", "Pd", "Pd", "Pd", "Pd", "Pd", "Pd", "Pd", "Pd", "Pd", "Pd", "Pd", "Pd", "Pd", "Pd", "Pd"], "cartesian_positions_angstrom": [[0.021, 7.343, -14.707], [0.908, 1.275, -14.652], [-0.907, 4.71, -14.614], [1.692, 3.868, -14.588], [-1.74, 2.14, -14.554], [3.543, 4.717, -13.028], [0.759, 5.577, -13.016], [-1.57, 6.661, -12.608], [-2.672, 3.933, -12.511], [0.009, 2.713, -12.433], [-0.404, 4.904, -10.806], [0.021, 7.408, -10.749], [1.472, 1.535, -10.418], [-1.654, 2.566, -10.297], [2.195, 4.193, -10.216], [0.36, 4.358, -8.487], [3.943, 4.356, -8.439], [-0.01, 2.194, -6.91], [0.014, 6.502, -6.905], [-2.168, 2.168, -5.366], [2.168, 2.168, -5.366], [-2.168, 4.336, -3.833], [2.168, 4.336, -3.833], [0.0, 0.0, -2.3], [0.0, 4.336, -2.3], [0.0, 2.168, -0.766], [0.0, 6.504, -0.766], [-2.168, 2.168, 0.766], [2.168, 2.168, 0.766], [-2.168, 4.336, 2.3], [2.168, 4.336, 2.3], [0.0, 0.0, 3.833], [0.0, 4.336, 3.833], [0.0, 2.168, 5.366], [0.0, 6.504, 5.366], [-2.197, 2.201, 6.909], [2.214, 2.271, 6.912], [-2.355, 4.399, 8.399], [2.209, 4.396, 8.501], [-0.029, 0.549, 10.038], [0.413, 3.088, 10.177], [-0.153, 6.403, 10.574], [-1.956, 3.566, 10.92], [2.471, 5.497, 11.675], [1.795, 1.846, 11.871], [0.357, 4.401, 12.48], [-0.376, 8.061, 12.69], [-2.19, 4.081, 13.57], [-0.371, 1.963, 13.835], [1.918, 3.122, 14.035], [0.167, 6.185, 14.277], [3.635, 3.86, 15.669], [-1.829, 5.533, 15.747], [0.856, 4.416, 15.809], [-2.411, 2.73, 15.804], [0.022, 1.947, 16.325], [-3.416, 4.51, 17.869], [0.045, 6.29, 17.804], [-0.837, 3.721, 17.898], [2.617, 5.377, 17.879], [1.812, 2.813, 17.876], [3.516, 3.665, 19.855], [-1.683, 5.414, 19.86], [-2.565, 2.81, 19.854], [0.908, 4.55, 19.865], [0.044, 1.934, 19.845], [1.782, 2.792, 21.827], [-3.428, 4.546, 21.85], [0.039, 6.293, 21.841], [-0.828, 3.676, 21.823], [2.663, 5.395, 21.819]]}}], "notes_on_the_results": {"notes": ["in its cell the two crystals have mixed, so the interface isn't abrupt: the barrier there is that of the mixed layer found, and not of the contact's own crystal and face, and the interface energy includes the heat of that reaction, as far as this thin cell and short search let it go", "the search could add or remove atoms at the chemical potentials given, as if from a reservoir, and the interface energy includes what that gained; had the two crystals been their only source, with pure elements left over, the same cells would give −1.65 J/m², or less if those elements reacted in turn", "the calculated gap is 0.2 to 0.4 eV narrower than the measured one"]}, "run_times": ["structure search with the learned potential PET-MAD (71 atoms): 343 s on 16 vCPUs (Intel Xeon).", "r²SCAN relaxation in our DFT code (71 atoms): 69 s on 16 vCPUs (AMD EPYC).", "r²SCAN single point in our DFT code (71 atoms): 184 s on 16 vCPUs (AMD EPYC)."]}